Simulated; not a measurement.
{"formula": "NiPtZn3Sn2", "space_group": "P6_3/mmc", "property": "dilute substitutional solute", "of": {"solute": "Cu"}, "method": {"name": "r²SCAN supercell, relaxed in a fixed cell and corrected for its strain", "program": "dft", "known_error": "In pure non-magnetic metals, plain r²SCAN missed 22 measured heats of solution by 0.13 eV on average and up to 0.5, 32 changes of volume by 0.6 Å³ and up to 3.8, with transition metals' the worst, and 18 bindings with a vacancy by 0.07 eV and up to 0.2, and all three heats at saturation were 0.3 to 0.7 eV too high; no compound was checked."}, "notes": ["One atom of Cu took the place of one of Zn or Ni or Pt or Sn in a supercell of 98 atoms that repeats every 11.2 Å, and the atoms were relaxed in the fixed cell. Each of five unlike sites was calculated.", "An element's sites are numbered in the order in which the structure lists them.", "The values leave out spin–orbit coupling."], "structure": {"cell": {"a": 4.224, "c": 15.436}, "sites": [["Ni", "2c", "1/3", "2/3", 0.25], ["Pt", "2a", 0, 0, 0], ["Zn", "2d", "1/3", "2/3", 0.75], ["Zn", "4e", 0, 0, 0.1716], ["Sn", "4f", "1/3", "2/3", 0.0797]], "relaxed_in": "r²SCAN", "starting_structure": "a calculated one, made by putting other elements into a structure from the Materials Project or the Crystallography Open Database and relaxing it with the learned potential PET-OMat"}, "values": {"replaces": "Zn", "site": ["Zn", "4e", 0, 0, 0.1716], "heat_of_solution_from_its_element_eV": -0.12, "chemical_potential_of_the_replaced_atom_for_that_heat_from_its_element_eV": -0.17, "heat_of_solution_at_saturation_eV": -0.06, "change_of_volume_Å3_per_solute_atom": -3.2}, "ground_state": {"method": "r²SCAN", "program": "dft", "energy_above_hull_meV_per_atom": 7, "magnetic_order": "none"}, "notes_on_the_results": {"notes": ["Its heat of solution on Zn2 is −0.12 eV, counted from fcc Cu (space group Fm-3m), so dissolving it gives off heat. That is for the growth of the host that favours the solute most, with a chemical potential, counted from the element at 0 K, of −0.17 eV for Zn, in equilibrium with solid Ni₂Zn₃Sn₂ (structure by analogy) and solid NiSn. The heat would be 0.03 eV on Ni, 0.12 eV on Pt, 0.30 eV on Zn1 and 0.92 eV on Sn, in the growth that favours each. So those differences needn't be site preferences. The Cu prefers the site of Zn2 to that of Ni by 0.36 eV where the host is grown poorest in Zn, the site of Zn2 to that of Ni by 0.09 eV where it is poorest in Ni or Pt, and the site of Zn2 to that of Ni by 0.30 eV where it is poorest in Sn. At saturation the heat on Zn2 is −0.06 eV, with chemical potentials, counted from the elements at 0 K, of −0.06 eV for Cu and −0.17 eV for Zn, in equilibrium with solid Ni₂Zn₃Sn₂ (structure by analogy), solid Cu₅Zn₈ from the Materials Project and solid NiSn. That heat depends on how stable solid Ni₂Zn₃Sn₂ really is, for which only a predicted structure was used. With little or no cost even then, it may dissolve far beyond the dilute limit, or form a compound that isn't listed.", "With the Cu on Zn2, relaxing moves the nearest atoms: 4 Zn by 0.07 Å inwards on average; 1 Pt by 0.05 Å outwards; 3 Ni by 0.05 Å outwards; 3 Sn by 0.08 Å inwards. The Cu stays on the site, and as nearest neighbours has 4 Zn at 2.38 to 2.64 Å, 1 Pt at 2.70 Å, 3 Sn at 2.74 Å and 3 Ni at 2.77 Å. By the cell's stress and the host's bulk modulus, each atom of Cu would shrink the crystal by 3.2 Å³, or 19% of a mean atom's volume. The Cu has next to no moment.", "On Ni the Cu would change the volume by +2.9 Å³, and has 9 Zn at 2.47 to 2.74 Å and 2 Sn at 2.68 Å. On Pt it would change the volume by −3.3 Å³, and has 2 Zn at 2.60 Å and 6 Sn at 2.71 Å. On Zn1 it would change the volume by −2.1 Å³, and has 3 Ni at 2.46 Å and 6 Zn at 2.65 Å. On Sn it would change the volume by −8.2 Å³, and has 3 Zn at 2.55 Å, 1 Ni at 2.62 Å and 3 Pt at 2.73 Å.", "No site between the atoms was calculated. Each cell was relaxed again after the Cu had been pushed 0.3 Å off its place, so that no symmetry could hold it. That gained no more than 0.02 eV. A lower form may still have been missed. Zero-point motion and the entropy of vibrations are left out."]}, "run_times": {"this_property": ["Choice of a supercell: 2 s on 16 vCPUs (AMD EPYC).", "r²SCAN single point, 13 runs: from 11 s (14 atoms, 756 k-points) to 10 min (98 atoms, 108 k-points) on 16 vCPUs, summing to 51 min.", "r²SCAN relaxation in a fixed cell, 15 runs (98 atoms, 18 k-points): from 39 s (4 steps) to 6.1 min (5 steps) on 16 vCPUs, summing to 49 min.", "Together these used 27 vCPU-hours.", "Its runs, timed or not, include those on the perfect crystal, but not any shared ones behind its elements' energies and its competing phases."]}}